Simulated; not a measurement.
{"subject": "Diffusion of one Mn adatom on bare RuO₂(110)", "series": ["Adatoms on bare RuO₂(110), in which the adatom changes", "Mn adatoms on bare faces of compounds and semiconductors, in which the substrate changes"], "substrate": "The cell has Ru₃₆O₇₂ and one adatom, in 11.25 × 11.25 Å at 112°, and is 24.3 Å high. The slab was cut from the bulk crystal, with 3 trilayers. The lowest is held at the bulk's places. Its lattice constants are r²SCAN+rVV10's. This slab's lowest state is magnetic in r²SCAN+rVV10, and more weakly so in RPBE, which wasn't checked against a measurement. In rev-vdW-DF2 the slab's moments of over 0.3 μB are all parallel. The clean slab was relaxed in each semilocal method, also from one random shake, which found nothing lower by over 0.02 eV.", "method": {"rev-vdW-DF2": "Plane-wave PAW in the DFT code, with a cutoff of 510 eV (the middle of a smooth one), 3 × 3 k-points centred on Γ, Gaussian smearing of 0.15 eV extrapolated to zero, and a dipole correction. Spin is collinear, with a free moment. Each site and saddle is converged to 0.03 eV/Å on DFT's own forces, and each saddle's DFT curvature along its path is negative or nearly zero, unless a doubt says otherwise. Forces had an SCF tolerance of 1e-6 eV an atom, which is looser than the default. Each energy had the default, and the program's search for lower electronic states. In a magnetic slab that search keeps the order of the slab's moments.", "r²SCAN+rVV10": "Converged in the same way in the same cell, with a cutoff of 570 eV. Its points began at rev-vdW-DF2's, and it had no search of its own for other sites or paths.", "RPBE": "Converged in the same way in the same cell, with a cutoff of 510 eV. It had a search of its own, from rev-vdW-DF2's paths. Its search took in a site that another search had found, and that proved lower in this method.", "search": "The learned potential PET-MAD-S v1.6.0, corrected to this case's 141 rev-vdW-DF2 points, proposed the structures. From 11 unlike places it found 7 sites and traced 15 paths between sites. Exchange with the surface's atoms isn't covered. Every energy here is DFT's, but which sites a saddle joins, and the stability of each point in other directions, rest on that corrected potential.", "left_out": "The energies have no zero-point or thermal part, and no spin–orbit coupling. The cell is neutral, and the surface has no defects but those named."}, "known_errors": ["Against 87 measured barriers on flat faces, mostly of metals, r²SCAN+rVV10's median error is 26% (0.08 eV), more often too high than too low, which misses our mark of 20%. Between cases that share an adatom or a substrate and differ by over 0.1 eV, it has the right order in 169 of 186 pairs, with a mean error of 47% of the mean difference. The measurements have errors too, and those of different laboratories sometimes differ severalfold. Only 9 of them aren't on metals (Ge(001), Si(001), TiO2(110), graphene), and there the median error is 31% (0.09 eV), or 26% in PBEsol.", "Against 26 measured adsorption energies of metal atoms, nearly all on metals, r²SCAN+rVV10's median error is 26% (0.53 eV; always guessing the measured median gives 15%), and it binds too strongly in 21. That misses our mark of 10%.", "A harder search from other starts, begun on another potential, was made for 19 random cases of this sort (4 slower ones, on the less symmetric faces above all, had not ended, and may do worse). It changed 1 of 18 barriers by over 0.03 eV (+0.12 eV), and 3 more had a value in only one of the searches. Rearranged structures are only met by chance, and it met one over 0.1 eV below the usual search's lowest in 4 of those cases. In one its lowest site was 0.1 eV (3%) lower.", "Thicker or wider slabs of this sort weren't tried with an adatom."], "meanings": "An adsorption energy is from the clean slab and the free atom, and is negative where the atom binds. A barrier for hopping is the highest saddle on the lowest route that was found from the adatom's lowest site to a copy of it, less that site's energy. A structure counts as rearranged, and not as a site, if an atom of the slab has left its place, or if the adatom lies over 2 Å below where it would touch the slab from above (by covalent radii).", "doubts": ["Some of these results are doubtful; see the notes after them."], "energies_eV": {"barrier for hopping, in any other direction": {"rev-vdW-DF2": 1.645, "r²SCAN+rVV10": 1.712, "RPBE": 1.716}, "adsorption energy": {"rev-vdW-DF2": -3.793, "r²SCAN+rVV10": -3.934, "RPBE": -3.162}}, "not_found": ["rev-vdW-DF2 has no barrier for hopping in the easiest direction, as it didn't converge on a saddle at the top of the path.", "RPBE has no barrier for hopping in the easiest direction, as its search was stopped before it had converged both the site and the saddle."], "agreement_between_methods": ["The adsorption energy spans 0.772 eV among these 3 methods, or 21% of their mean size.", "They agree on the sign of each energy that more than one of them gives."], "rates_per_second": {"about": "At 25, 100, 250 and 400 °C, for crossing one copy of that saddle from the site that its barrier counts from, by transition-state theory with no tunnelling or recrossing. Every method takes rev-vdW-DF2's prefactors, which treat the adatom alone, on a held slab, as a quantum harmonic oscillator. The prefactors haven't been checked against measurements, and an error of 0.1 eV in a barrier changes a rate 49-fold at 25 °C and 5.6-fold at 400 °C.", "hopping, in any other direction": {"prefactor": "2.3e13, 2.1e13, 2.0e13, 2.0e13 (from vibrations of 5.0, 7.0 and 12.9 THz at the site, and 3.5 and 6.7 THz across the saddle)", "rev-vdW-DF2": "3.6e-15, 1.3e-9, 2.9e-3, 9.5e0", "r²SCAN+rVV10": "2.6e-16, 1.6e-10, 6.5e-4, 3.0e0", "RPBE": "2.3e-16, 1.4e-10, 5.9e-4, 2.8e0", "fastest_over_slowest": "16, 9.1, 4.8, 3.4"}}, "routes_in_rev-vdW-DF2": {"barrier for hopping, in any other direction": "The route runs across the [001] rows. On the corrected potential the route has 6 moves, of 1.3, 0.9, 2.3, 2.3, 0.9 and 1.3 Å, and advances by (-3.5, -5.2) Å."}, "sites_and_saddles_in_rev-vdW-DF2": {"lowest site": {"nearest_neighbours_A": "2 O at 1.75, 2 O at 2.00, 1 Ru at 2.40", "height_over_the_clean_slab's_outermost_atom_A": -0.06, "most_displaced_atom_of_the_slab": "Ru, by 1.36 Å, with its neighbours 2 O at 1.93, 2 O at 2.10, 2 O at 2.14, 1 Mn at 2.40, 2 Ru at 2.57 Å", "adatom's_Bader_charge_e": 1.51, "adatom's_Hirshfeld_moment_muB_along_the_top_layer's": 2.52, "change_in_the_work_function_eV": -0.27, "atoms_around_the_adatom_A": "Mn 0.00 0.00 0.00; O 1.44 -0.97 0.25; O -1.44 0.97 0.26; O 0.93 1.37 -1.11; O -0.93 -1.37 -1.11; Ru 0.00 0.00 -2.40; O 1.59 -1.08 -2.39; O -1.59 1.08 -2.39; Ru 2.65 -1.80 -0.96; Ru -2.65 1.80 -0.96; Ru 3.01 1.69 -1.23; Ru 0.46 3.43 -1.23; Ru -0.46 -3.43 -1.23; Ru -3.01 -1.70 -1.23; O -1.50 3.38 -1.04; O 3.70 -0.14 -1.04; O 1.49 -3.38 -1.04; O -3.70 0.14 -1.04"}, "saddle of the hop in another direction": {"energy_over_the_lowest_site_eV": 1.645, "nearest_neighbours_A": "1 O at 1.97, 1 O at 2.12, 1 Ru at 2.47, 1 Ru at 2.48", "height_over_the_clean_slab's_outermost_atom_A": 0.51, "most_displaced_atom_of_the_slab": "O, by 0.11 Å", "adatom's_Bader_charge_e": 0.89, "adatom's_Hirshfeld_moment_muB_along_the_top_layer's": 3.93, "change_in_the_work_function_eV": -0.58, "adatom's_rough_share_of_the_motion_along_the_path": 0.84, "atoms_around_the_adatom_A": "Mn 0.00 0.00 0.00; O 0.56 0.82 -1.70; O -0.80 -1.17 -1.58; Ru -1.49 0.74 -1.83; Ru 1.24 -1.11 -1.83; O 2.87 1.50 -0.49; O 0.33 3.22 -0.49; Ru 1.67 2.46 -1.63; O -2.06 2.58 -1.68; O 3.16 -0.95 -1.68; O -3.17 -1.91 -0.48; O -0.61 -3.65 -0.48; Ru -1.90 -2.81 -1.60; O -3.41 0.59 -1.64; O 1.81 -2.95 -1.64; O -1.39 0.66 -3.74; O 1.13 -1.05 -3.74"}}, "in_the_other_searches": {"RPBE": {"lowest site": {"nearest_neighbours_A": "2 O at 1.86, 1 Ru at 2.49", "size_of_the_adatom's_moment_muB": 4.42}}}, "clean_surface": {"work_function_eV": {"rev-vdW-DF2": 5.67, "r²SCAN+rVV10": 5.67, "RPBE": 5.34}, "top_layer's_d_band_centre_from_the_Fermi_level_eV": {"rev-vdW-DF2": {"Ru": -1.2}}, "largest_Hirshfeld_moment_of_an_atom_muB": {"rev-vdW-DF2": 0.47, "r²SCAN+rVV10": 1.47, "RPBE": 0.63}}, "free_atom": {"moment_muB": {"rev-vdW-DF2": 5.0, "r²SCAN+rVV10": 5.0, "RPBE": 5.0}}, "notes_on_the_results": {"doubts": ["The search in rev-vdW-DF2 and RPBE ended with a site or path that DFT hadn't converged and that might change a barrier.", "The methods give the adatom unlike spins at its lowest site, with 2.5 μB in rev-vdW-DF2, 3.9 μB in r²SCAN+rVV10 and 4.4 μB in RPBE."]}, "run_times": ["r²SCAN+rVV10 relaxation of a clean slab (108 atoms): 1,003 s on 16 vCPUs (AMD EPYC).", "rev-vdW-DF2 relaxation of a clean slab, 2 runs (108 atoms): 111 to 1,212 s each on 16 vCPUs (AMD EPYC).", "search for sites and paths on the learned potential PET-MAD-S v1.6.0 (109 atoms): 4,875 s on 8 vCPUs (AMD EPYC).", "rev-vdW-DF2 single points that steer the search in the DFT code, 10 runs (109 atoms): 451 to 1,276 s each on 16 vCPUs (AMD EPYC, AMD EPYC 9755, Intel Xeon, Intel Xeon Platinum 8488C).", "search for sites and paths on the learned potential PET-MAD-S v1.6.0, corrected to the DFT points so far, 10 runs (109 atoms): 4,616 to 14,327 s each on 8 vCPUs (AMD EPYC, Intel Xeon).", "search for sites and paths on the learned potential PET-MAD-S v1.6.0, corrected to the DFT points so far, 2 runs (109 atoms): 3,174 to 9,371 s each on 16 vCPUs (AMD EPYC, Intel Xeon).", "rev-vdW-DF2 points that settle a minimum, and its search for lower states, in the DFT code (109 atoms): 982 s on 16 vCPUs (AMD EPYC).", "rev-vdW-DF2 points that settle a saddle, and its search for lower states, in the DFT code, 3 runs (109 atoms): 820 to 3,238 s each on 16 vCPUs (AMD EPYC, Intel Xeon).", "rev-vdW-DF2 points that settle a saddle, and its search for lower states, in the DFT code, 15 runs (109 atoms): 71 to 190 s each on one H100.", "rev-vdW-DF2 single points that steer the search in the DFT code, 4 runs (109 atoms): 20 to 36 s each on one H100.", "rev-vdW-DF2 points that settle a minimum, and its search for lower states, in the DFT code, 4 runs (109 atoms): 60 to 111 s each on one H100.", "rev-vdW-DF2 single point of a clean slab, with the search for lower states, in the DFT code (108 atoms): 572 s on 16 vCPUs (AMD EPYC).", "rev-vdW-DF2 states of a free atom in the DFT code (1 atoms): 78 s on 8 vCPUs (Intel Xeon).", "rev-vdW-DF2 single points for the adatom's vibrations in the DFT code, 2 runs (109 atoms): 40 to 41 s each on one H100.", "r²SCAN+rVV10 single point of a clean slab, with the search for lower states, in the DFT code (108 atoms): 760 s on 16 vCPUs (AMD EPYC).", "r²SCAN+rVV10 states of a free atom in the DFT code (1 atoms): 38 s on 8 vCPUs (AMD EPYC).", "r²SCAN+rVV10 points that settle a minimum, and its search for lower states, in the DFT code, 2 runs (109 atoms): 117 to 120 s each on one H100.", "r²SCAN+rVV10 points that settle a saddle, and its search for lower states, in the DFT code (109 atoms): 170 s on one H100.", "RPBE relaxation of a clean slab, 2 runs (108 atoms): 69 to 677 s each on 16 vCPUs (AMD EPYC, Intel Xeon).", "RPBE single point of a clean slab, with the search for lower states, in the DFT code (108 atoms): 372 s on 16 vCPUs (AMD EPYC).", "RPBE states of a free atom in the DFT code (1 atoms): 37 s on 8 vCPUs (Intel Xeon).", "RPBE points that settle a minimum, and its search for lower states, in the DFT code, 2 runs (109 atoms): 66 to 74 s each on one H100.", "RPBE points that settle a saddle, and its search for lower states, in the DFT code, 10 runs (109 atoms): 64 to 207 s each on one H100.", "search for sites and paths on the learned potential PET-OMat-S v1.0.0, corrected to the DFT points so far, 6 runs (109 atoms): 4,366 to 14,319 s each on 8 vCPUs (AMD EPYC, Intel Xeon).", "RPBE single points that steer the search in the DFT code, 10 runs (109 atoms): 17 to 53 s each on one H100.", "search for sites and paths on the learned potential PET-OMat-S v1.0.0, corrected to the DFT points so far (109 atoms): 2,812 s on 16 vCPUs (AMD EPYC)."]}